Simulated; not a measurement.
{"formula": "Li2IrO3", "space_group": "C2/m", "property": "relaxed structure and ground state", "method": {"name": "r²SCAN0", "program": "dft", "in_general": "The crystal is relaxed with density functional theory in a plane-wave PAW code, using r²SCAN0, a hybrid of r²SCAN with a quarter of exact exchange, with spin. DFT starts from a learned potential's guess (PET-MAD or PET-OMat) where that lies near the starting structure, and from the starting structure too where the guess goes far. A few collinear magnetic orders are tried wherever a moment survives, and the relaxation keeps the starting symmetry unless such an order lowers it. All this is at 0 K, for perfectly ordered crystals, without zero-point energy, spin–orbit coupling, a Hubbard U or long-range dispersion forces. Here r²SCAN relaxes each crystal first and searches its magnetic orders. r²SCAN0 then relaxes it again on a coarser k-mesh, and its energy is corrected to the usual mesh by the change that r²SCAN shows between the two. In HSE06, where we tested it, that leaves an error of about 2 meV per atom in an insulator, and up to 20 in a metal. Where both functionals give a crystal no moments and a gap of over 0.15 eV, and r²SCAN shows that the coarser mesh displaces its structure, that is corrected in the same way."}, "values": {"volume_Å3_per_atom": 8.97, "density_g_per_cm3": 7.84, "formation_energy_eV_per_atom": -1.561, "band_gap_eV": 2.74, "least_direct_gap_eV": 2.75, "magnetic_order": "antiferromagnetic", "net_spin_moment_μB_per_formula_unit": 0.0, "largest_atomic_spin_moment_μB": 0.53}, "structure": {"cell": {"a": 5.149, "b": 8.788, "c": 5.066, "beta": 110.13}, "sites": [["Li", "2a", 0, 0, 0], ["Li", "2d", 0, 0.5, 0.5], ["Li", "4g", 0, 0.3418, 0], ["Ir", "4h", 0, 0.1667, 0.5], ["O", "4i", 0.2358, 0, 0.7371], ["O", "8j", 0.2496, 0.1737, 0.2692]], "relaxed_in": "r²SCAN0", "starting_structure": "a calculated one from the Open Quantum Materials Database", "before_relaxation": {"space_group": "C2/m", "cell": {"a": 5.083, "b": 8.891, "c": 5.096, "beta": 109.39}, "sites": [["Li", "2a", 0, 0, 0], ["Li", "2d", 0, 0.5, 0.5], ["Li", "4g", 0, 0.3411, 0], ["Ir", "4h", 0, 0.1682, 0.5], ["O", "4i", 0.2366, 0, 0.7368], ["O", "8j", 0.2483, 0.1704, 0.2579]]}}, "notes_on_the_results": {"notes": ["Relaxed Li₂IrO₃: space group C2/m, 12 atoms in the primitive cell, 8.97 Å³ per atom, 7.84 g/cm³", "Neighbours: Li1 has 6 O (2 at 2.09 and 4 at 2.15 Å) [LiO₆ octahedron, angles 87 to 93°]. Li2 has 6 O (4 at 2.08 and 2 at 2.10 Å) [LiO₆ octahedron, angles 86 to 94°]. Li3 has 6 O (2 at 2.08, 2 at 2.12 and 2 at 2.18 Å) [LiO₆ octahedron, angles 85 to 96°]. Ir has 6 O (2 at 1.99 and 4 at 2.01 Å) [IrO₆ octahedron, angles 85 to 93°]. O1 has 2 Ir at 2.01 Å and 4 Li (2 at 2.08, 1 at 2.09 and 1 at 2.10 Å). O2 has 2 Ir at 1.99 and 2.01 Å and 4 Li at 2.08 to 2.18 Å. The shortest Li–Li distance is 2.78 Å, Li–Ir 2.93 Å and Ir–Ir 2.93 Å.", "Formation energy: −1.561 eV per atom, from bcc Li (space group Im-3m), fcc Ir (space group Fm-3m) and O₂ molecules.", "Magnetism: undecided, since r²SCAN0 can't rank its best parallel and opposed orders. The results here are for the one that is antiferromagnetic, with no net moment. Spins are parallel out to 2.93 Å, and opposed in half of the Ir–Ir pairs at 2.96 Å. The spins form (110) layers 1.4 to 2.8 Å apart, two up and two down. The moments within atomic spheres, whose radii are about 0.4 of each atom's shortest bond and so grow with it, are Ir ±0.52; O1 ±0.11 and ±0.03; O2 ±0.10 and ±0.03 μB. r²SCAN searched the magnetic orders from 13 collinear starts, and its best with opposed spins was then relaxed in r²SCAN0 too. In r²SCAN0 that lies 0.4 meV per Ir above parallel spins, which is too little to rank them. The order that can't be ranked against this one has a net moment. r²SCAN favours opposed spins, so an order that wasn't run in r²SCAN0 may lie lower than either. So that difference isn't given as the energy between orders. In r²SCAN itself, the best order with opposed spins lies 10.1 meV per Ir below parallel spins. The parallel state has little or no gap there.", "This state strains the crystal by up to 1.2% and shifts atoms by up to 0.05 Å, which is averaged out in the structure above. Before that averaging, Ir has 6 O at 1.96 to 2.05 Å.", "r²SCAN had relaxed the crystal to 8.99 Å³ per atom.", "Band gap (r²SCAN0): 2.74 eV, indirect. The least direct gap is 2.75 eV. That is in the zone of the magnetic cell, which is twice as large as the crystal's primitive cell and folds its bands. On this structure r²SCAN's gap is 0.25 eV, and direct."]}, "run_times": {"this_calculation": ["r²SCAN single point, 5 runs (12 atoms): from 8 s (192 k-points, light settings) to 12 s (192 k-points, spin-polarised, light settings) on 4 vCPUs, summing to 48 s.", "r²SCAN single point, 22 runs (spin-polarised): from 6 s (12 atoms, 360 k-points) to 48 s (24 atoms, 440 k-points) on 16 vCPUs, summing to 5.5 min.", "r²SCAN relaxation, 6 runs: from 9 s (12 atoms, 360 k-points, 6 steps) to 98 s (24 atoms, 192 k-points, spin-polarised, 13 steps) on 16 vCPUs, summing to 4.7 min.", "r²SCAN single point (12 atoms, 192 k-points, spin-polarised, light settings): 84 s on 4 vCPUs (AMD EPYC).", "r²SCAN0 single point, 5 runs (spin-polarised): from 41 s (12 atoms, 80 k-points) to 1.8 min (24 atoms, 40 k-points) on 16 vCPUs, summing to 5.7 min.", "PBEsol+U single point, 11 runs (spin-polarised): from 6 s to 23 s (both of those: 24 atoms, 18 k-points) on 4 vCPUs, summing to 2.5 min.", "PBEsol+U search for the lowest filling of the orbitals, 3 runs (spin-polarised, light settings): from 1.8 min (12 atoms, 3×3×3 k-mesh) to 4.0 min (24 atoms, 18 k-points) on 4 vCPUs, summing to 8.7 min.", "r²SCAN0 single point, 3 runs (spin-polarised): from 2.3 min (12 atoms, 80 k-points) to 20 min (24 atoms, 40 k-points) on 16 vCPUs, summing to 27 min.", "r²SCAN0 relaxation, 2 runs (spin-polarised): 4.8 min (12 atoms, 80 k-points, 6 steps) and 75 min (24 atoms, 40 k-points, 9 steps) on 16 vCPUs (AMD EPYC).", "r²SCAN0 relaxation (24 atoms, 40 k-points, spin-polarised, 6 steps): 3.0 min on 16 vCPUs (AMD EPYC).", "r²SCAN single point with band energies, 2 runs (24 atoms, 192 k-points, spin-polarised): 36 s (bands at 67 k-points) and 2.3 min (bands at 347 k-points) on 16 vCPUs.", "r²SCAN0 single point with band energies (24 atoms, 32 k-points, bands at 5 k-points, spin-polarised): 94 s on 16 vCPUs (AMD EPYC).", "Together these used 35 vCPU-hours."]}}